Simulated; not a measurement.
{"formula": "Er12Re5C15", "space_group": "P-62m", "property": "magnetic moments under pressure", "method": {"name": "r²SCAN, from cells of slightly less and more volume with the shape and atoms relaxed, at 0 K", "program": "our DFT code", "known_error": "In our tests of r²SCAN on three strongly magnetic metals, the net moment's fall with pressure was within 12% of the measured one in two of them, but three times too small in YFe₂, and in 29 crystals whose d ln m/d ln V was 1 or more, another meta-GGA found no magnetic order in half, and typically differed by a factor of two in the rest; none of those tests used our PAW files with 4f in the core."}, "notes": ["The values leave out spin–orbit coupling.", "The remaining notes are on the crystal's structure and ground state.", "Er is calculated as trivalent, with its 4f electrons held in the core, so their moment and levels are left out. Its PAW file is pslibrary's, regenerated with an added f projector that was set by agreement with VASP.", "The ground state's values with spin–orbit coupling are our DFT code's without it, plus the changes that VASP finds in r²SCAN, since our DFT code can't add it with our PAW files that hold 4f electrons in the core."], "caution": "The crystal's structure or ground state is in some doubt; see the notes after the results.", "values": {"log_moment_slope_with_log_volume": null, "hydrostatic_bulk_modulus_GPa": 145}, "structure": {"cell": {"a": 10.626, "c": 5.017}, "sites": [["Er", "3f", 0.2061, 0, 0], ["Er", "3f", 0.5724, 0, 0], ["Er", "6k", 0.1865, 0.4558, 0.5], ["Re", "2c", "1/3", "2/3", 0], ["Re", "3g", 0.8461, 0, 0.5], ["C", "3g", 0.215, 0, 0.5], ["C", "3g", 0.5384, 0, 0.5], ["C", "3g", 0.6657, 0, 0.5], ["C", "6j", 0.1896, 0.4678, 0]], "relaxed_in": "r²SCAN", "starting_structure": "a calculated one from the Materials Project"}, "ground_state": {"method": "r²SCAN", "program": "our DFT code", "energy_above_hull_meV_per_atom": 31, "magnetic_order_without_4f_moments": "ferromagnetic", "kind_of_order_is_decided_in_this_method": false}, "notes_on_the_results": {"notes": ["With 2% less and more volume (steps of 0.02 in ln V), and the shape and atoms relaxed, in the same magnetic order, the pressure changes by +3.02 and −2.78 GPa, which is a bulk modulus of 145 GPa. Each 1% of volume changes a by 0.31% and c by 0.38%.", "The moments are too weak for a slope, at 0.028 μB per atom. From the squeezed cell to the stretched one, the integral of the spin density's size is 0.026, 0.028 and 0.029 μB per atom.", "The remaining notes are on the crystal's structure and ground state.", "The magnetic order is undecided, since no order with opposed spins was tried. DFT often gives a metal weak moments, outside its 4f shells, that the real one lacks, so this one's may not be real. In the real crystal, ordered 4f spins can induce such weak moments, and set their order."]}, "run_times": {"this_property": ["Our DFT code, r²SCAN relaxation in a fixed cell, 5 runs (32 atoms, 250 k-points, spin-polarised): from 2.0 min (3 steps) to 3.8 min (6 steps) on 16 vCPUs (AMD EPYC), summing to 14 min."]}}